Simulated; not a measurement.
{"formula": "As2Se3", "space_group": "P2_1/c", "property": "point defect", "of": {"defect": "As on Se's site", "site": ["Se", "4e", 0.1291, 0.6195, 0.5972]}, "method": {"name": "r²SCAN+rVV10 supercell at one k-point, searched from several starting structures in PBEsol, corrected for its size, and set against HSE06's band edges, with the energies of the states that are stable or nearly so from a larger supercell of 120 atoms", "program": "VASP 6.6.1, with our DFT code for the band edges and the permittivity, and pydefect 0.10.1 for the correction", "known_error": "This sort of defect wasn't checked systematically, but donors' levels deeper than 0.1 eV were 0.4 eV from measured ones on average, and anion vacancies' 0.6 eV; formation energies were 0.5 eV off for Schottky and Frenkel pairs, nearly all in halides, and a like calculation of neutral oxygen vacancies was 0.8 eV off; those tests had no larger supercell."}, "notes": ["The remaining notes are on the crystal's structure and ground state.", "The gap in r²SCAN+rVV10 is typically 20 to 30% too narrow, by our tests."], "caution": "Some of these results are doubtful; see the notes after them.", "structure": {"cell": {"a": 4.327, "b": 10.001, "c": 12.799, "beta": 109.23}, "sites": [["As", "4e", 0.1074, 0.1756, 0.4892], ["As", "4e", 0.374, 0.1972, 0.7646], ["Se", "4e", 0.1291, 0.6195, 0.5972], ["Se", "4e", 0.3164, 0.0914, 0.3468], ["Se", "4e", 0.4409, 0.7022, 0.3782]], "relaxed_in": "r²SCAN+rVV10", "starting_structure": "a measured one from the Crystallography Open Database"}, "values": {"host_band_gap_eV": 2.0, "stable_charges": [1, 0, -1], "further_charges_may_be_stable": true, "transition_levels": [{"charges": "+1/0", "above_valence_band_eV": 0.75, "below_conduction_band_eV": 1.25}, {"charges": "0/-1", "above_valence_band_eV": 0.96, "below_conduction_band_eV": 1.04}], "formation_energy_with_fermi_level_at_valence_band_top_eV": {"+1": 0.12, "0": 0.87, "-1": 1.84}, "formation_energy_with_fermi_level_in_mid_gap_eV": 0.84, "growth_for_these_energies": {"favours_the_defect": "most", "chemical_potentials_from_elements_at_0_K_eV": {"As": 0.0, "Se": -0.23}, "in_equilibrium_with": ["elemental As"]}, "opposite_growth": {"chemical_potentials_from_elements_at_0_K_eV": {"As": -0.34, "Se": 0.0}, "in_equilibrium_with": ["elemental Se"], "adds_to_formation_energy_eV": 0.57}, "unpaired_electrons": {"+1": 0, "0": 1, "-1": 0}, "capture_of_a_carrier": {"charge_before": 0, "captures": "electron", "zero_phonon_line_eV": 1.04, "relaxation_energy_eV": 0.26, "mean_phonon_energy_meV": 20, "huang_rhys_factor": 13.2, "classical_barrier_to_nonradiative_capture_eV": 0.57, "emission_peak_if_radiative_eV": 0.78, "emission_width_at_300_K_eV": 0.28}}, "ground_state": {"method": "r²SCAN+rVV10", "program": "our DFT code", "energy_above_hull_meV_per_atom": 0, "magnetic_order": "none"}, "notes_on_the_results": {"notes": ["Charges from +1 to −1 were calculated, in a supercell of 60 atoms whose images lie 10.0 Å apart. There, at one mean-value k-point, away from Γ, VASP relaxed 77 defect structures with PBEsol, and then, with r²SCAN+rVV10, the best at each charge that the defect held. A relaxation stops, often at its first step in the second functional, once it is predicted to gain under 4 meV more in the first or 8 meV in the second, and that gain is counted. One that runs out of steps may have up to 50 meV left. The size correction (after Kumagai and Oba) uses a static permittivity of 7.4 to 14.9 by axis. Each of three sites of Se had its own search through the charges. The numbers here are for the site Se1, on which the defect costs least in r²SCAN+rVV10, to within 0.05 eV, at a charge of 0.", "Aligned by the mean electrostatic potential, HSE06's valence-band top lies 0.24 eV below r²SCAN+rVV10's, and its conduction-band bottom 0.27 eV above r²SCAN+rVV10's, whose gap is 1.49 eV with the supercell's settings. Unless it is said below, a deep level stays put while those edges move, so its depth changes by that edge's shift.", "With r²SCAN+rVV10, VASP also relaxed the states that are stable or nearly so in a larger supercell, of 120 atoms whose images lie 15.7 Å apart, and corrected them likewise. That changed their energies by +0.03 eV at +1, +0.01 eV at 0, +0.03 eV at 0 with the hole trapped and −0.08 eV at −1. The results include those changes, while the structures, the relaxation that follows a capture and any other state's energy are the first cell's. Counting from the valence-band top, the first cell alone gave (+1/0) at 0.77 eV; (0/−1) at 1.05 eV.", "At a charge of −1, it has 3 As at 2.41 to 2.76 Å, where Se had 2 As at 2.39 to 2.42 Å, and lies 0.3 Å off the site. At a charge of 0, with one unpaired electron and 50% of the atoms' spin on one As, it has 3 As at 2.45 to 2.95 Å, where Se had 2 As at 2.39 to 2.42 Å, and lies 0.4 Å off the site. At a charge of +1, it has 1 Se at 2.44 Å and 2 As at 2.46 to 2.51 Å, where Se had 2 As at 2.39 to 2.42 Å, and lies 0.3 Å off the site, and one Se atom has moved 0.9 Å towards the defect's site.", "At a charge of 0 the defect can capture an electron from the conduction-band bottom, which frees 1.04 eV. The atoms then move, by 4.8 amu^½ Å in mass-weighted distance, and give 0.26 eV to phonons, so the emission peaks at 0.78 eV. Of that relaxation, 0.05 eV is the correction for the cell's size, mostly for the ions' polarisation beyond it. The motion and its forces are only those within the cell. By the forces that set off that motion, the phonons' mean energy is 20 meV, and so the Huang–Rhys factor is 13. That makes the band 0.17 eV wide at half its height in the cold, and 0.28 eV at 300 K. The two states' parabolas cross 0.57 eV up, which is the classical barrier to capture without light. Any error in HSE06's gap passes into these energies. Stiff modes rule the phonons' mean energy, so the Huang–Rhys factor is a lower bound. In our tests in GaN, this method's emission peaks were 0.15 to 0.9 eV too low.", "The levels on the other sites are only for information, and are from r²SCAN+rVV10's energies in the first supercell, counted from HSE06's valence-band top. On Se2 it costs 0.15 eV less in mid-gap, and has (+1/0) at 0.64 eV; (0/−1) at 0.77 eV. On Se3 it costs 0.07 eV less in mid-gap, and has (+3/+1) at 0.13 eV; (+1/0) at 0.29 eV; (0/−1) at 0.86 eV.", "A separate search, for the crystal's doping limits, found this defect lower in the first supercell, with a formation energy at the valence-band top of 1.72 eV at a charge of −1, though perhaps on another site. So a stable charge or a level may be missing or wrong here.", "With the Fermi level less than 0.16 eV below the conduction-band bottom its energy is below zero, so it would form until it had pushed the Fermi level back.", "The charge 0 is stable by only 0.11 eV, which is within this method's error, so it may not be stable at all. Only the nearest neighbours are listed, so longer bonds may be left out. An element's sites are numbered in the order in which the structure lists them."]}, "run_times": {"this_property": ["Our DFT code, r²SCAN single point (20 atoms, 20 k-points): 11 s on 4 vCPUs (AMD EPYC).", "Our DFT code, r²SCAN single point (20 atoms, 84 k-points): 28 s on 16 vCPUs (Intel Xeon).", "Our DFT code, r²SCAN single point with band energies, 4 runs (20 atoms): from 7 s (48 k-points, bands at 4 k-points) to 19 s (20 k-points, bands at 61 k-points) on 16 vCPUs, summing to 57 s.", "Our DFT code, HSE06 single point with band energies (20 atoms, 24 k-points, bands at 6 k-points): 3.5 min on 32 vCPUs (AMD EPYC).", "Our DFT code, r²SCAN DFPT Γ-point phonons, permittivity and Born charges with their ground state (20 atoms, 45 k-points, 140-point k-mesh for the density and further k-points of its own for the field's response): 4.2 min on 16 vCPUs (AMD EPYC).", "pydefect, finite-size charge corrections, 103 runs: 2 to 6 s each on 4 vCPUs, summing to 4.2 min.", "Its runs, timed or not, include those on the perfect crystal, and any on an element, but not those behind its hull of competing phases."]}}